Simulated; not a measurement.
{"capacitor": "A film of polar (Pca2₁) ZrO₂ (001), 8 cation planes thick, at the polar bulk's lattice, between LaO-ended LaNiO₃(001) electrodes", "model": "It's a periodic stack at 0 K, which starts as one domain with abrupt, coherent interfaces, though the search may move their outermost anions. One slab of the electrode joins the film's top to the next image's bottom, which shorts the capacitor. The cell's area is 26.7 Å², each plane has 2 of the film's cations, and the electrodes are strained onto it. Unless a change is named, the film starts stoichiometric, with each face ending in half of a plane of O, one for each outermost cation. Polarisation is counted from the cubic fluorite's, with every O kept between its two planes of cations.", "method": "Plane-wave PAW DFT in VASP 6.6.1 at 520 eV, with 6 irreducible k-points, Gaussian smearing of 0.15 eV and no spin. For each face the learned potential PET-MAD proposed structures, from a basin-hopping search of the registry and the outermost atoms' places, at one orientation of the electrode. Where it found several low ones, they were ranked by three DFT steps each, in a film of 6 cation planes whose middle was held as in the bulk. The whole stack's atoms and its third cell vector were then relaxed in r²SCAN+rVV10, with PET-MAD proposing the steps. Every other method is a single point on that structure. A barrier is the distance from the Fermi level to the film's band edge, extrapolated to its outermost cations along the straight line of the electrostatic potential at its middle's atoms, whose slope is the field. In a polar (001) fluorite that line is fitted with a tail from each face, which falls to 31% a plane, so its field is the one that the middle would have without the faces' distortions. r²SCAN+rVV10's edges are those of a crystal that repeats the film's middle, on a Γ-centred mesh and without spin–orbit coupling. Each other method's edges are those, moved by its difference from r²SCAN+rVV10 in the bulk. r²SCAN+rVV10, PBEsol, LDA and RPBE, whose gaps are too small, are each self-consistent in the whole stack. The values with HSE06's edges keep r²SCAN+rVV10's potential and Fermi level in the stack. Here HSE06 is also self-consistent in the whole stack, electrode included, on a coarser mesh of 2 irreducible k-points. Its difference from r²SCAN+rVV10 on that mesh is added to r²SCAN+rVV10's values on the usual one. A hybrid isn't reliable in metals, so neither HSE06 value is a reference for the other. As a second code, Quantum ESPRESSO 7.5 repeats PBEsol on the same structure and k-points, with PseudoDojo's norm-conserving pseudopotentials at 84 Ry.", "known_errors": "These ideal interfaces miss our marks against measured ones, which are rough, oxidised and full of defects. Our 52 barriers with HSE06's edges are a mean of 0.6 eV (28%) off, counting three that we couldn't calculate as wholly wrong, and their changes between electrodes 0.47 eV (94%), with 71% of signs right. In GaN the Fermi level always came out too near the valence band, by up to 1.2 eV. In our own tests, HSE06 in the whole stack differed from its edges alone by a mean of 0.15 eV, and by up to 0.7 (25%). An electrode twice as thick moved two stacks' barriers by up to 0.07 eV (3%), and Quantum ESPRESSO matched VASP's PBEsol barriers to a mean of 0.01 eV (under 1%). Faces of nearly the same energy can have very different barriers, and the search can miss a lower one. Between HfO₂, Hf₀.₅Zr₀.₅O₂ and ZrO₂ on one electrode, beyond the usual shift between those films, 30% of the barriers differed by over 0.25 eV (14% of their mean), and the worst by 2.5 eV, which can reverse the change on switching. So such a difference may come from the face that was found, and not from the film or electrode.", "numerical_checks": "The relaxation took 5 DFT points, and left a largest force of 0.018 eV/Å. With the faces' tails fitted, r²SCAN+rVV10's voltage across the film, as the top's barrier less the bottom's, is -0.37 V, where a plain line gives -0.31. A single point with spin ended with moments of up to 1.13 µB, on Ni, and an energy 0.423 eV a cell lower. A finer k-mesh moves PBEsol's barriers by up to 0.003 eV (0.1% of its gap), and the voltage across the film from -0.340 to -0.343 V (by 1%). Spin moves r²SCAN+rVV10's barriers by up to 0.070 eV (1.6% of its gap), and the voltage across the film from -0.374 to -0.402 V (by 8%).", "doubts": ["The electrode is strained by up to 5.7%."], "the_film's_bulk": {"lattice": "stress-free", "atoms_in_its_cell": 12, "that_cell's_r²SCAN+rVV10_edges_A": [5.269, 5.059, 5.081], "angles_deg": [90.0, 90.0, 90.0], "gaps_eV": {"r²SCAN+rVV10": 4.39, "PBEsol": 3.83, "LDA": 3.79, "RPBE": 3.93, "TASK": 5.1, "HSE06": 5.53}, "the_polar_phase's_r²SCAN+rVV10_polarisation_across_the_film_uC_per_cm2": 54.3, "its_PBEsol_optical_permittivity": 5.43}, "the_electrodes": {"crystal": "cubic perovskite LaNiO₃", "face": "LaO-ended LaNiO₃(001)", "r²SCAN+rVV10_bulk_a_b_c_A": [3.795, 3.795, 3.795], "principal_strains_to_fit_the_film_percent": [-1.8, -5.7], "atomic_planes": 7, "atoms_in_its_first_plane": {"O": 2, "La": 2}}, "outcome_polarised_upwards": "It stays polar, with 95% of the bulk's polarisation across its middle.", "barriers_at_the_bottom_and_top_eV": {"HSE06's edges on r²SCAN+rVV10's line-up": {"for_electrons": [3.12, 2.75], "for_holes": [2.39, 2.76]}, "r²SCAN+rVV10": {"for_electrons": [2.71, 2.34], "for_holes": [1.66, 2.03]}, "PBEsol": {"for_electrons": [2.48, 2.14], "for_holes": [1.33, 1.67]}, "LDA": {"for_electrons": [2.47, 2.1], "for_holes": [1.3, 1.66]}, "RPBE": {"for_electrons": [2.51, 2.16], "for_holes": [1.4, 1.74]}, "HSE06 in the whole stack": {"for_electrons": [2.96, 2.07], "for_holes": [2.55, 3.44]}, "PBEsol in Quantum ESPRESSO": {"for_electrons": [2.48, 2.14], "for_holes": [1.34, 1.67]}}, "upward_field_in_the_film_MV_per_cm": {"r²SCAN+rVV10": -2.1, "PBEsol": -1.9, "LDA": -2.0, "RPBE": -1.9, "HSE06 in the whole stack": -5.0, "PBEsol in Quantum ESPRESSO": -1.9}, "barriers_on_the_coarser_mesh_eV": {"r²SCAN+rVV10": {"for_electrons": [2.74, 2.33], "for_holes": [1.63, 2.04]}, "HSE06": {"for_electrons": [2.98, 2.06], "for_holes": [2.53, 3.44]}}, "notes_on_the_results": {"doubts": ["In this stack, the bottom electrode's plane 1, counted from the film, rearranged, with atoms 0.5 Å (rms) from its crystal's sites.", "In this stack, the top electrode's plane 1, counted from the film, rearranged, with atoms 1.2 Å (rms) from its crystal's sites."]}, "run_times": ["search for an interface's structure with the learned potential PET-MAD, 2 runs (58 atoms): 368 to 387 s each on 32 vCPUs (AMD EPYC, Intel Xeon).", "first relaxation of a capacitor with the learned potential PET-MAD, 6 runs (70 to 82 atoms): 13 to 15 s each on 8 vCPUs (AMD EPYC, Intel Xeon).", "PBEsol single points of a capacitor, and of a crystal that repeats its film's middle, in Quantum ESPRESSO (82 atoms): 2,888 s on 32 vCPUs (AMD EPYC)."]}